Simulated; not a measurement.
{"title": "H* + H* → H₂(g), at neighbouring atoms of two dimers in one row (Ge–H and Ge–H) on H-covered Ge(001)-2×1, with one Ga atom as the first atom's partner in its dimer", "sort": "recombinative desorption", "process": "epitaxy on Ge from the vapour, or its doping, pretreatment or contamination", "equation": "H* + H* → H₂(g)", "surface": "H-covered Ge(001)-2×1, with one Ga atom as the first atom's partner in its dimer: rows of dimers, eight to a cell. Each dangling bond bears H, except on Ga. The site is neighbouring atoms of two dimers in one row (Ge and Ge), which each bear H. In the equation, * marks a group on the surface.", "series": [{"series": "recombinative desorption, as a guest atom changes (reaction: H* + H* → H₂(g); crystal: Ge; face: (001)-2×1; cover of the other sites: H; at neighbouring atoms of two dimers in one row (Ge–H and Ge–H))", "what_changes": "a guest atom", "here": "with one Ga atom as the first atom's partner in its dimer"}, {"series": "recombinative desorption, as the crystal changes (reaction: H* + H* → H₂(g); face: (001)-2×1; cover of the other sites: H; site: neighbouring atoms of two dimers in one row; a guest atom: with one Ga atom as the first atom's partner in its dimer)", "what_changes": "the crystal", "here": "Ge, at neighbouring atoms of two dimers in one row (Ge–H and Ge–H)"}, {"series": "recombinative desorption, as the cover of the other sites changes (reaction: H* + H* → H₂(g); crystal: Ge; face: (001)-2×1; a guest atom: with one Ga atom as the first atom's partner in its dimer; at neighbouring atoms of two dimers in one row (Ge–H and Ge–H))", "what_changes": "the cover of the other sites", "here": "H"}, {"series": "recombinative desorption, as the reaction changes (crystal: Ge; face: (001)-2×1; cover of the other sites: H; site: neighbouring atoms of two dimers in one row; a guest atom: with one Ga atom as the first atom's partner in its dimer)", "what_changes": "the reaction", "here": "H* + H* → H₂(g), at neighbouring atoms of two dimers in one row (Ge–H and Ge–H)"}], "method": {"slab": "The slab has 7 atomic layers, and was built at the bulk's r²SCAN+rVV10 lattice constants. Its lowest two layers are held, as is the underside's ending of H. The top's reconstruction and cover were chosen, and weren't tested against others. For this record DFT relaxed all but the 64 held atoms of the slab's 159 (GaGe₁₁₁H₄₇), in a periodic cell of 16.00 by 16.00 Å at 90° (2.56 nm²) that is 22.5 Å high.", "dft": "Plane-wave PAW DFT in our DFT code, with a cutoff of 510 eV (around which the plane waves fade out), the single k-point (0.25, 0.25), Gaussian smearing of 0.02 eV and a dipole correction. Each gas is one molecule in a box, at the same cutoff. Structures were converged on r²SCAN+rVV10's own forces, to 0.03 eV/Å unless a doubt says otherwise, by our optimiser, in which a learned potential only chooses the next point. Each energy is then a single point with a search for lower electronic states, magnetic ones included. The values in HSE06-D3(BJ), rev-vdW-DF2 and RPBE are such single points on r²SCAN+rVV10's structures, and not those methods' own minima or saddles. RPBE has no dispersion term, so can put a state that dispersion binds, as it does a large adsorbed molecule, far too high.", "search": "Paths were searched with the potential PET-MAD (PET-MAD-S 1.6, learned from r²SCAN without spin), with D3(BJ) added. From 1 choice of reacting atoms it relaxed 95 poses with the bonds half made, tried to climb from 1 of them to saddles, and drove the bonds from 10 other starts, and found 11 paths, repeats included. One of the lowest paths was then tried in DFT. Each saddle has a negative curvature in DFT, and was followed down on both sides. A lower path, or another reaction altogether, may exist.", "zero_point_terms": "They are harmonic, from the vibrations of 10 atoms at and around the reacting bonds, with all the others held. Each is for r²SCAN+rVV10's own states, and needn't suit a method whose value is between others."}, "known_errors": ["This sort of step missed our check against measurements. Against 6 measured barriers to the desorption of H₂ from Si, Ge and diamond, and of HCl and HBr from Ge, with zero-point terms added and the lowest of our mechanisms for each, r²SCAN+rVV10 was off by 0.33 eV on average (15% of their mean size), and too high in 4. On the same structures the error was 0.34 eV (15%) in HSE06-D3(BJ), 0.43 eV (19%) in rev-vdW-DF2, 0.49 eV (21%) in RPBE. Of 8 differences over 0.3 eV between those cases, r²SCAN+rVV10 had the right sign in 8, and was off by 0.63 eV (39%) on average. Most of the references rest on desorption peaks with an assumed prefactor, and are uncertain by about 15%. The largest misses, on diamond, are each for one mechanism. ", "In 94 random steps of this kind, a second search with two to four times the tries found a path more than 0.1 eV lower, or one with no barrier, in 6, where barriers averaged 1.0 eV. Six slower ones hadn't ended, and neither search can find a mechanism that wasn't among its routes.", "On our structures, mostly of non-metals, VASP's single points repeated 133 of r²SCAN+rVV10's barriers to 0.008 eV on average (1% of their mean size), and 159 reaction energies to 0.012 eV (1%). A finer k-mesh moved such values by under 0.01 eV on average (under 1%), and by 0.17 eV at most.", "Energies are electronic ones, extrapolated to no smearing, with no zero-point, thermal or entropy terms and no spin–orbit coupling. They hold for this slab and coverage, and the slab's size wasn't varied for this case."], "reacting_bonds": {"site_and_mechanism": "the two groups join and leave", "bonds_to_form": ["H158–H159"], "bonds_to_break": ["Ge11–H158", "Ge15–H159"]}, "outcome": "One saddle was found on the path.", "values": [{"quantity": "barrier", "definition": "The energy of the saddle less that of the surface before the step.", "eV": {"r²SCAN+rVV10": 1.63, "HSE06-D3(BJ)": 1.71, "rev-vdW-DF2": 1.32, "RPBE": 1.38}, "agreement": "The slab's 3 methods with dispersion span 0.39 eV, or 24% of r²SCAN+rVV10's value.", "zero_point_term_to_add_eV": {"r²SCAN+rVV10": -0.09}}, {"quantity": "reverse barrier", "definition": "The energy of the saddle less that of the path's end.", "eV": {"r²SCAN+rVV10": 0.18, "HSE06-D3(BJ)": 0.29, "rev-vdW-DF2": 0.34, "RPBE": 0.43}, "agreement": "The slab's 3 methods with dispersion span 0.16 eV, or 89% of r²SCAN+rVV10's value.", "zero_point_term_to_add_eV": {"r²SCAN+rVV10": -0.01}}, {"quantity": "reaction energy", "definition": "The energy of the products apart less that of the surface before the step. It's negative where the step releases energy. The surface after is the lowest of 3 relaxed forms.", "eV": {"r²SCAN+rVV10": 1.52, "HSE06-D3(BJ)": 1.53, "rev-vdW-DF2": 1.04, "RPBE": 0.92}, "agreement": "The slab's 3 methods with dispersion agree on the sign, and span 0.49 eV, or 32% of r²SCAN+rVV10's value. RPBE, without dispersion, has the same sign as r²SCAN+rVV10.", "zero_point_term_to_add_eV": {"r²SCAN+rVV10": -0.13}}, {"quantity": "reaction energy before anything leaves", "definition": "The energy of the path's end less that of the surface before the step.", "eV": {"r²SCAN+rVV10": 1.45, "HSE06-D3(BJ)": 1.43, "rev-vdW-DF2": 0.98, "RPBE": 0.94}, "agreement": "The slab's 3 methods with dispersion agree on the sign, and span 0.47 eV, or 32% of r²SCAN+rVV10's value. RPBE, without dispersion, has the same sign as r²SCAN+rVV10.", "zero_point_term_to_add_eV": {"r²SCAN+rVV10": -0.08}}, {"quantity": "desorption energy of what leaves", "definition": "The energy of the products apart less that of the path's end. It includes the surface's relaxation afterwards, and no barrier to it was searched for.", "eV": {"r²SCAN+rVV10": 0.07, "HSE06-D3(BJ)": 0.1, "rev-vdW-DF2": 0.06, "RPBE": -0.02}, "agreement": "The slab's 3 methods with dispersion agree on the sign, and span 0.04 eV.", "zero_point_term_to_add_eV": {"r²SCAN+rVV10": -0.05}}], "rate_constants": {"about": "log₁₀ of rates in s⁻¹ over one saddle at one site, by harmonic transition-state theory. Each takes its method's energies, and r²SCAN+rVV10's quantum vibrations of the atoms that the zero-point terms cover, with those under 50 cm⁻¹ raised to that. The spread is that of the methods with dispersion. It isn't the whole error, since tunnelling, other paths, anharmonic motion and the other atoms' entropy are left out. None is given where a barrier is too low for the theory, or from a molecule that the method binds by under 3kT. They haven't been checked against measurements, and aren't rates of growth or etching.", "tables": [{"of": "From the surface before the step over the saddle.", "rates": [{"celsius": 300, "log10_per_second": {"r²SCAN+rVV10": -0.5, "HSE06-D3(BJ)": -1.3, "rev-vdW-DF2": 2.2, "RPBE": 1.7}, "spread_in_decades": 3.5}, {"celsius": 400, "log10_per_second": {"r²SCAN+rVV10": 1.5, "HSE06-D3(BJ)": 0.9, "rev-vdW-DF2": 3.8, "RPBE": 3.4}, "spread_in_decades": 2.9}, {"celsius": 500, "log10_per_second": {"r²SCAN+rVV10": 3.0, "HSE06-D3(BJ)": 2.5, "rev-vdW-DF2": 5.1, "RPBE": 4.7}, "spread_in_decades": 2.6}]}]}, "states": {"about": "All of these are r²SCAN+rVV10's, unless a key names another method. An atom's number is its place in the cell, and a bonded neighbour is any atom within about 1.3 times the sum of the covalent radii, which at a saddle can be a mere contact. Energies count from the surface before the step, with any arriving gas far away. An imaginary wavenumber is from DFT's curvature along a direction that the optimiser's model gave, so its size is a lower limit. Stiff vibrations are the harmonic ones above 1300 cm⁻¹, of the atoms around the reacting bonds alone. Bader's charges are left out where their basins were doubtful, and on a slab with covalent bonds between like atoms, where their signs can mislead. Löwdin's are on another scale, and are too positive by the electrons that their orbitals miss, as their mean shows. A slab's gap and edges are those of the whole thin slab at its k-points, surface states and underside included, so they aren't the material's own. Those points omit Γ, so they can overstate even the slab's gap, and serve only to compare states. Where a molecule has no bound empty level, its LUMO is a state of its box. The dipole is the whole cell's, and is positive where its positive end is on top.", "in_order": [{"state": "the surface before the step", "is": "a minimum", "energy_eV": 0.0, "lengths_Å": {"H158–H159": 4.02, "Ge11–H158": 1.54, "Ge15–H159": 1.54}, "stiff_vibrations_per_cm": [2047, 2053, 2059], "bonded_neighbours_Å": {"Ge11": "H158 1.54, Ge23 2.45, Ge27 2.45, Ga12 2.48", "Ge15": "H159 1.54, Ge31 2.45, Ge27 2.45, Ge16 2.49", "H158": "Ge11 1.54", "H159": "Ge15 1.54"}, "loewdin_charges_e": {"Ge11": 0.05, "Ge15": 0.1, "H158": -0.01, "H159": -0.02, "mean of all atoms": 0.03}, "gap_eV": {"r²SCAN+rVV10": 1.66, "HSE06-D3(BJ)": 2.05}, "band_edges_from_the_vacuum_eV": {"r²SCAN+rVV10": {"highest_filled": -5.05, "lowest_empty": -3.38}, "HSE06-D3(BJ)": {"highest_filled": -5.21, "lowest_empty": -3.16}}, "dipole_e_Å": 0.27}, {"state": "the path's start", "is": "a minimum", "energy_eV": 0.0, "lengths_Å": {"H158–H159": 4.01, "Ge11–H158": 1.54, "Ge15–H159": 1.54}}, {"state": "the saddle", "is": "a saddle", "energy_eV": 1.63, "lengths_Å": {"H158–H159": 0.94, "Ge11–H158": 1.93, "Ge15–H159": 1.93}, "angles_deg": {"Ge11–H158–H159": 135, "Ge15–H159–H158": 134}, "imaginary_wavenumber_per_cm": 233, "stiff_vibrations_per_cm": [1492, 2047], "bonded_neighbours_Å": {"Ge11": "H158 1.93, Ge27 2.42, Ge23 2.52, Ga12 2.48", "Ge15": "H159 1.93, Ge27 2.43, Ge31 2.51, Ge16 2.52", "H158": "H159 0.94, Ge11 1.93", "H159": "H158 0.94, Ge15 1.93"}, "loewdin_charges_e": {"Ge11": -0.03, "Ge15": 0.05, "H158": 0.02, "H159": 0.01, "mean of all atoms": 0.03}, "gap_eV": {"r²SCAN+rVV10": 1.2, "HSE06-D3(BJ)": 1.54}, "dipole_e_Å": 0.22}, {"state": "the path's end", "is": "a minimum", "energy_eV": 1.45, "lengths_Å": {"H158–H159": 0.75, "Ge11–H158": 3.13, "Ge15–H159": 3.15}, "stiff_vibrations_per_cm": [2050, 4338], "bonded_neighbours_Å": {"Ge11": "Ge27 2.50, Ge23 2.52, Ga12 2.52", "Ge15": "Ge27 2.42, Ge31 2.43, Ge16 2.50", "H158": "H159 0.75", "H159": "H158 0.75"}, "loewdin_charges_e": {"Ge11": -0.14, "Ge15": 0.18, "H158": 0.04, "H159": 0.04, "mean of all atoms": 0.03}, "gap_eV": {"r²SCAN+rVV10": 0.94, "HSE06-D3(BJ)": 1.29}, "dipole_e_Å": 0.21}, {"state": "the surface after the step", "is": "a minimum", "stiff_vibrations_per_cm": [2050], "bonded_neighbours_Å": {"Ge11": "Ge27 2.50, Ge23 2.52, Ga12 2.52", "Ge15": "Ge27 2.42, Ge31 2.43, Ge16 2.50"}, "loewdin_charges_e": {"Ge11": -0.12, "Ge15": 0.18, "mean of all atoms": 0.03}, "gap_eV": {"r²SCAN+rVV10": 0.88, "HSE06-D3(BJ)": 1.22}, "band_edges_from_the_vacuum_eV": {"r²SCAN+rVV10": {"highest_filled": -5.04, "lowest_empty": -4.16}, "HSE06-D3(BJ)": {"highest_filled": -5.18, "lowest_empty": -3.95}}, "dipole_e_Å": 0.19}, {"state": "the leaving gas", "is": "a molecule of H₂", "lengths_Å": {"H158–H159": 0.74}, "stiff_vibrations_per_cm": [4428], "bonded_neighbours_Å": {"H158": "H159 0.74", "H159": "H158 0.74"}, "loewdin_charges_e": {"H158": 0.04, "H159": 0.04, "mean of all atoms": 0.04}, "homo_lumo_gap_eV": {"r²SCAN+rVV10": 10.91, "HSE06-D3(BJ)": 11.49}}]}, "structures": {"about": "Positions in Å of the reacting groups and the atoms that hold them, with the vacuum along +z. The slab is periodic in its plane, so two bonded atoms may be printed a cell apart. The minima and saddles are r²SCAN+rVV10's.", "the path's start": "Ge11 8.64 8.00 15.38; Ga12 11.10 8.00 15.06; Ge15 8.74 12.00 15.33; Ge16 11.23 12.04 15.33; Ge23 8.09 6.00 14.09; Ge27 8.09 10.00 14.08; Ge31 8.11 14.00 14.07; H158 8.06 8.01 16.80; H159 8.21 12.01 16.78", "the saddle": "Ge11 8.62 8.18 15.43; Ga12 11.07 8.04 15.03; Ge15 8.74 11.82 15.31; Ge16 11.25 12.00 15.32; Ge23 8.06 6.06 14.20; Ge27 8.14 9.97 13.86; Ge31 8.09 13.96 14.17; H158 8.34 9.59 16.72; H159 8.38 10.53 16.70", "the path's end": "Ge11 8.45 7.94 15.81; Ga12 10.87 7.98 15.11; Ge15 8.84 11.90 14.94; Ge16 11.32 12.01 15.28; Ge23 8.12 6.08 14.15; Ge27 8.06 9.76 14.14; Ge31 8.09 14.03 14.02; H158 8.41 10.42 17.72; H159 8.54 11.11 17.97"}, "run_times": ["relaxations with the learned potential PET-MAD and D3(BJ) (159 atoms): 31 s on 8 vCPUs (AMD EPYC).", "search for the step's paths with the learned potential PET-MAD and D3(BJ) (159 atoms): 658 s on 16 vCPUs (Intel Xeon).", "r²SCAN+rVV10 relaxation in our DFT code, with the learned potential PET-MAD choosing the steps, 7 runs (157 to 159 atoms): 107 to 692 s each on 16 vCPUs (AMD EPYC, Intel Xeon).", "r²SCAN+rVV10 single point in our DFT code, with a search for lower electronic states, 9 runs (157 to 159 atoms): 267 to 1,488 s each on 16 vCPUs (AMD EPYC, Intel Xeon).", "r²SCAN+rVV10 search for saddles and their ends in our DFT code, with the learned potential PET-MAD choosing the steps (159 atoms): 2,323 s on 16 vCPUs (AMD EPYC).", "r²SCAN+rVV10 relaxation of a molecule in our DFT code, with the learned potential PET-MAD choosing the steps (2 atoms): 23 s on 8 vCPUs (AMD EPYC).", "r²SCAN+rVV10 single point of a molecule in our DFT code, with a search for lower electronic states (2 atoms): 18 s on 8 vCPUs (AMD EPYC).", "rev-vdW-DF2 single point of a molecule in our DFT code, with a search for lower electronic states (2 atoms): 11 s on 8 vCPUs (Intel Xeon).", "RPBE single point of a molecule in our DFT code, with a search for lower electronic states (2 atoms): 6 s on 8 vCPUs (Intel Xeon).", "HSE06-D3(BJ) single point of a molecule in our DFT code, with a search for lower electronic states (2 atoms): 10 s on 8 vCPUs (Intel Xeon).", "rev-vdW-DF2 single point in our DFT code, with a search for lower electronic states (159 atoms): 404 s on 16 vCPUs (Intel Xeon).", "RPBE single point in our DFT code, with a search for lower electronic states (159 atoms): 101 s on 16 vCPUs (AMD EPYC).", "HSE06-D3(BJ) single point in our DFT code, with a search for lower electronic states (159 atoms): 39 s on one H100.", "rev-vdW-DF2 single points on 3 structures in our DFT code, with a search for lower electronic states (159 atoms): 469 s on 16 vCPUs (AMD EPYC).", "RPBE single points on 3 structures in our DFT code, with a search for lower electronic states (159 atoms): 746 s on 16 vCPUs (Intel Xeon 6975P-C).", "HSE06-D3(BJ) single points on 3 structures in our DFT code, with a search for lower electronic states (159 atoms): 120 s on one H100.", "r²SCAN+rVV10 force constants by finite differences in our DFT code, 4 runs (157 to 159 atoms): 1,409 to 3,870 s each on 16 vCPUs (AMD EPYC, Intel Xeon, Intel Xeon 6975P-C).", "r²SCAN+rVV10 force constants by finite differences in our DFT code (2 atoms): 26 s on 8 vCPUs (Intel Xeon)."]}